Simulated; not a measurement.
{"formula": "K3Ba2NpO6", "space_group": "C2/m", "property": "magnetic ground state among collinear orders", "method": {"name": "r²SCAN+U (U = 1 eV on Np)", "program": "dft", "known_error": "Our tests don't give its error for the magnetic order of a compound of Np or Pu, and it can choose the wrong order, or give one to a crystal that really has none."}, "notes": ["The moments are spins alone, and a site's is that within a sphere whose radius is about 0.4 of its atom's shortest bond.", "A label such as O1 counts that element's sites, in the structure's order.", "The values with spin–orbit coupling rest on a further run, with no atom moved and the spins started along c. All the others leave it out. A small change in an actinide's spin doesn't show that the coupling matters little.", "The moments on neptunium are the spins alone, without the orbital moment, which opposes the spin and is usually as large or larger. The real moments on neptunium, and their order, may be quite different, or they may vanish.", "With spin–orbit coupling a gap in r²SCAN+U is usually too narrow, so it needn't be nearer the real one than the gap without."], "caution": "Some of these results are doubtful; see the notes after them.", "values": {"magnetic_order": "ferromagnetic", "kind_of_order_is_decided_in_this_method": false, "net_moment_μB_per_formula_unit": 2.0, "magnetisation_T": 0.1, "site_moments_μB": {"Np": 1.88, "O1": -0.04, "O2": -0.04}, "with_spin_orbit": {"sizes_of_spin_moments_μB": {"Np": 1.73}, "net_spin_moment_μB_per_formula_unit": 1.88}, "without_it_on_the_same_k_points": {"sizes_of_spin_moments_μB": {"Np": 1.88}, "net_spin_moment_μB_per_formula_unit": 2.0}, "list_of_orders": [{"order": "parallel spins", "energy_meV_per_magnetic_atom": 0}, {"order": "spins opposed in all of the Np–Np pairs at 6.54 Å and none at 6.58 Å", "energy_meV_per_magnetic_atom": 0.1}, {"order": "spins opposed in all of the Np–Np pairs at 6.54 Å and 2/3 at 6.58 Å", "energy_meV_per_magnetic_atom": 0.2}, {"order": "spins opposed in none of the Np–Np pairs at 6.54 Å and 2/3 at 6.58 Å", "energy_meV_per_magnetic_atom": 0.2}]}, "structure": {"cell": {"a": 6.577, "b": 11.386, "c": 6.539, "beta": 109.57}, "sites": [["K", "2a", 0, 0, 0], ["K", "4g", 0, 0.3417, 0], ["Ba", "4h", 0, 0.1672, 0.5], ["Np", "2d", 0, 0.5, 0.5], ["O", "4i", 0.2868, 0, 0.6924], ["O", "8j", 0.2048, 0.3627, 0.6982]], "relaxed_in": "r²SCAN+U (U = 1 eV on Np)", "starting_structure": "a calculated one from the Alexandria database"}, "ground_state": {"method": "r²SCAN+U", "program": "dft", "energy_above_hull_meV_per_atom": 0}, "notes_on_the_results": {"notes": ["By their coarse meshes of k-points, the list's energies can be several meV off.", "The lowest orders that were compared lie within 1 meV per magnetic atom of each other, so in this method the crystal would order only below about 10 K, if at all, unless other pairs of spins couple more strongly.", "The magnetic order is undecided, since the lowest states are too close to rank with confidence. One of them has opposed spins and no net moment, and the values are for another.", "This is the lowest state found from seven collinear starts. The list's distances and energies, per Np, are from rougher runs with fewer k-points, on the structure relaxed from parallel spins. With the full k-points, and relaxed only where that promised a gain, the best other state lies 0.1 meV per Np higher. The gap depends on the order: in r²SCAN+U and on the same k-points, another state, with opposed spins and no net moment, has a gap that is 0.11 eV wider. The list leaves out the state without moments, which lies at +627.", "The electrons with a U may settle in several states, and this is the lowest that a search found in this cell."]}}